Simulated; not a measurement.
{"material": "amorphous Zr₀.₇Y₀.₃O₁.₈₅ on GaN", "family": "amorphous insulators on GaN and silicon carbide", "design": {"channel": "GaN", "host": "Zr", "guest": "Y", "share": 0.3, "nitrogen": 0}, "what": "one periodic stack of amorphous Zr₀.₇Y₀.₃O₁.₈₅ and GaN(0001), with two interfaces", "formula": "Ga120Y12Zr28H18N120O83", "method": "Quenched from the melt with the learned potential PET-MAD, and partly relaxed in r²SCAN with the channel's inner planes held. The barriers use this stack's line-up, HSE06 edges for the channel, and dielectric-dependent PBE0 edges for the vibrating glass. The channel is two mirrored halves, whose backs are capped with hydrogen and face each other across a gap.", "check_against_measurements": {"summary": "Barriers for holes were compared with 18 photoemission values from three groups, mostly of simple oxides on GaN. A change of insulator within one group's values was 0.63 eV off, against 1.03 eV for predicting no change, but among the metal oxides alone it was hardly better than predicting no change. Barriers for electrons failed the same check (1.6 eV off, no better than no change), and oxynitrides, the interface's own dipole and the other properties are unchecked.", "properties": {"barrier for holes": {"bar": "missed, with an error in a change of 0.63 eV, where 0.5 was allowed and predicting no change gives 1.03", "least_change_taken_as_resolved": "0.65 eV"}}, "failed": {"barrier for electrons": "an error in a change of 1.63 eV, against a bar of 0.50 and 1.60 for predicting no change"}}, "known_limit": "Against 12 measured cases on GaN and SiC, ten of this method's conduction edges were within about 0.8 eV, as often high as low. MgO's was about 3 eV too low, and that of an oxide of Al and Ti 1.5 eV too high. So a change in the barrier for electrons between insulators was no better than predicting none.", "caveats": ["By our own rule, a cell is partly crystallised if its cations' strongest Bragg peak is over half a perfect crystal's. Glassy ones have 0.15 to 0.4 of it, and some lie between.", "The hybrid's gaps of these glasses can miss those of real films by about 2 eV either way. Silica's is 9.9 eV against a measured 8.9 (Afanas'ev and Stesmans, 2000), and MgO's barriers on GaN are 2.3 eV for holes and 0.1 for electrons, against a measured 1.2 and 2.8 (Supardan and colleagues, 2019)."], "against_photoemission": "This very pair wasn't compared. In the check's ZrO₂ on GaN, the insulator's conduction edge over the channel's valence edge is 0.32 eV below one group's measured value, and the barrier for holes is 0.75 eV above one group's measured value. This design may miss by another amount.", "quench_ps": 13.8, "partly_crystallised": false, "strongest_bragg_peak_of_the_cations": 0.495, "barriers_ev": {"electrons": 1.444, "holes": 1.179}, "r2scan_gap_at_one_k_point_ev": 2.282, "largest_force_left_ev_angstrom": 0.107, "structure_from_learned_potential": {"lattice_angstrom": [[9.567, 5.524, 0.0], [-9.567, 5.524, 0.0], [0.0, 0.0, 47.54]], "sites_fractional": [["Ga", 0.0036, 0.5024, 0.5915], ["Ga", 0.1847, 0.8452, 0.5889], ["Ga", 0.0072, 0.0018, 0.5911], ["Ga", 0.1746, 0.3398, 0.5905], ["Ga", 0.335, 0.6684, 0.5898], ["Ga", 0.3396, 0.1761, 0.5894], ["Ga", 0.5087, 0.5064, 0.5888], ["Ga", 0.6717, 0.8353, 0.5896], ["Ga", 0.5111, 0.9997, 0.5887], ["Ga", 0.6699, 0.334, 0.5903], ["Ga", 0.8432, 0.6715, 0.5891], ["Ga", 0.8391, 0.1696, 0.5914], ["N", 0.1677, 0.6691, 0.5766], ["N", 0.3495, 0.0132, 0.5757], ["N", 0.17, 0.1706, 0.5769], ["N", 0.3393, 0.5031, 0.5765], ["N", 0.5034, 0.8304, 0.576], ["N", 0.508, 0.3398, 0.5761], ["N", 0.6761, 0.6717, 0.5761], ["N", 0.8398, 0.0033, 0.5776], ["N", 0.6755, 0.1701, 0.5764], ["N", 0.8375, 0.5014, 0.5774], ["N", 0.0106, 0.8389, 0.5768], ["N", 0.0058, 0.3366, 0.5776], ["Ga", 0.1661, 0.6665, 0.5357], ["Ga", 0.3357, 0.0021, 0.5351], ["Ga", 0.1668, 0.1671, 0.5358], ["Ga", 0.3338, 0.5002, 0.5355], ["Ga", 0.5001, 0.8325, 0.5352], ["Ga", 0.5013, 0.334, 0.5353], ["Ga", 0.6679, 0.6674, 0.5353], ["Ga", 0.8345, 0.0009, 0.5361], ["Ga", 0.6681, 0.1673, 0.5356], ["Ga", 0.834, 0.4999, 0.5359], ["Ga", 0.0015, 0.8345, 0.5357], ["Ga", 0.0005, 0.3337, 0.5362], ["N", 0.0, 0.5, 0.5221], ["N", 0.1667, 0.8333, 0.5221], ["N", 0.0, 0.0, 0.5221], ["N", 0.1667, 0.3333, 0.5221], ["N", 0.3333, 0.6667, 0.5221], ["N", 0.3333, 0.1667, 0.5221], ["N", 0.5, 0.5, 0.5221], ["N", 0.6667, 0.8333, 0.5221], ["N", 0.5, 0.0, 0.5221], ["N", 0.6667, 0.3333, 0.5221], ["N", 0.8333, 0.6667, 0.5221], ["N", 0.8333, 0.1667, 0.5221], ["Ga", 0.0, 0.5, 0.4809], ["Ga", 0.1667, 0.8333, 0.4809], ["Ga", 0.0, 0.0, 0.4809], ["Ga", 0.1667, 0.3333, 0.4809], ["Ga", 0.3333, 0.6667, 0.4809], ["Ga", 0.3333, 0.1667, 0.4809], ["Ga", 0.5, 0.5, 0.4809], ["Ga", 0.6667, 0.8333, 0.4809], ["Ga", 0.5, 0.0, 0.4809], ["Ga", 0.6667, 0.3333, 0.4809], ["Ga", 0.8333, 0.6667, 0.4809], ["Ga", 0.8333, 0.1667, 0.4809], ["N", 0.1667, 0.6667, 0.4675], ["N", 0.3333, 1.0, 0.4675], ["N", 0.1667, 0.1667, 0.4675], ["N", 0.3333, 0.5, 0.4675], ["N", 0.5, 0.8333, 0.4675], ["N", 0.5, 0.3333, 0.4675], ["N", 0.6667, 0.6667, 0.4675], ["N", 0.8333, 1.0, 0.4675], ["N", 0.6667, 0.1667, 0.4675], ["N", 0.8333, 0.5, 0.4675], ["N", 0.0, 0.8333, 0.4675], ["N", 1.0, 0.3333, 0.4675], ["Ga", 0.1667, 0.6667, 0.4263], ["Ga", 0.3333, 1.0, 0.4263], ["Ga", 0.1667, 0.1667, 0.4263], ["Ga", 0.3333, 0.5, 0.4263], ["Ga", 0.5, 0.8333, 0.4263], ["Ga", 0.5, 0.3333, 0.4263], ["Ga", 0.6667, 0.6667, 0.4263], ["Ga", 0.8333, 1.0, 0.4263], ["Ga", 0.6667, 0.1667, 0.4263], ["Ga", 0.8333, 0.5, 0.4263], ["Ga", 0.0, 0.8333, 0.4263], ["Ga", 1.0, 0.3333, 0.4263], ["N", 0.0, 0.5, 0.4128], ["N", 0.1667, 0.8333, 0.4128], ["N", 0.0, 0.0, 0.4128], ["N", 0.1667, 0.3333, 0.4128], ["N", 0.3333, 0.6667, 0.4128], ["N", 0.3333, 0.1667, 0.4128], ["N", 0.5, 0.5, 0.4128], ["N", 0.6667, 0.8333, 0.4128], ["N", 0.5, 0.0, 0.4128], ["N", 0.6667, 0.3333, 0.4128], ["N", 0.8333, 0.6667, 0.4128], ["N", 0.8333, 0.1667, 0.4128], ["Ga", 0.0, 0.5, 0.3717], ["Ga", 0.1667, 0.8333, 0.3717], ["Ga", 0.0, 0.0, 0.3717], ["Ga", 0.1667, 0.3333, 0.3717], ["Ga", 0.3333, 0.6667, 0.3717], ["Ga", 0.3333, 0.1667, 0.3717], ["Ga", 0.5, 0.5, 0.3717], ["Ga", 0.6667, 0.8333, 0.3717], ["Ga", 0.5, 0.0, 0.3717], ["Ga", 0.6667, 0.3333, 0.3717], ["Ga", 0.8333, 0.6667, 0.3717], ["Ga", 0.8333, 0.1667, 0.3717], ["N", 0.1667, 0.6667, 0.3582], ["N", 0.3333, 1.0, 0.3582], ["N", 0.1667, 0.1667, 0.3582], ["N", 0.3333, 0.5, 0.3582], ["N", 0.5, 0.8333, 0.3582], ["N", 0.5, 0.3333, 0.3582], ["N", 0.6667, 0.6667, 0.3582], ["N", 0.8333, 1.0, 0.3582], ["N", 0.6667, 0.1667, 0.3582], ["N", 0.8333, 0.5, 0.3582], ["N", 0.0, 0.8333, 0.3582], ["N", 1.0, 0.3333, 0.3582], ["H", 0.3333, 1.0, 0.3367], ["H", 0.1667, 0.1667, 0.3367], ["H", 0.3333, 0.5, 0.3367], ["H", 0.5, 0.8333, 0.3367], ["H", 0.6667, 0.6667, 0.3367], ["H", 0.6667, 0.1667, 0.3367], ["H", 0.8333, 0.5, 0.3367], ["H", 0.0, 0.8333, 0.3367], ["H", 1.0, 0.3333, 0.3367], ["Ga", 0.9998, 0.4977, 0.0015], ["Ga", 0.1607, 0.828, 0.998], ["Ga", 0.9996, 0.0021, 0.9993], ["Ga", 0.1595, 0.3289, 0.9994], ["Ga", 0.3319, 0.6674, 0.9982], ["Ga", 0.3252, 0.1633, 0.0015], ["Ga", 0.4976, 0.4968, 0.0066], ["Ga", 0.668, 0.8337, 0.9989], ["Ga", 0.4951, 0.9987, 0.9986], ["Ga", 0.6659, 0.3318, 0.9976], ["Ga", 0.8342, 0.6634, 0.9989], ["Ga", 0.8304, 0.1642, 0.0019], ["N", 0.1663, 0.6656, 0.0136], ["N", 0.3281, 0.9955, 0.0127], ["N", 0.1622, 0.1669, 0.0146], ["N", 0.3299, 0.4985, 0.0123], ["N", 0.5003, 0.8335, 0.0124], ["N", 0.4973, 0.3299, 0.0139], ["N", 0.6664, 0.6648, 0.0127], ["N", 0.8323, 0.9978, 0.014], ["N", 0.6609, 0.1638, 0.0132], ["N", 0.8308, 0.4972, 0.0133], ["N", 0.9978, 0.8327, 0.0128], ["N", 0.9975, 0.3314, 0.0147], ["Ga", 0.1668, 0.6672, 0.0543], ["Ga", 0.3326, 0.9984, 0.0541], ["Ga", 0.1655, 0.1665, 0.0549], ["Ga", 0.3309, 0.4999, 0.0547], ["Ga", 0.5004, 0.8339, 0.0537], ["Ga", 0.5003, 0.3313, 0.0552], ["Ga", 0.6688, 0.6685, 0.0548], ["Ga", 0.8338, 0.9998, 0.0546], ["Ga", 0.6654, 0.1661, 0.0542], ["Ga", 0.8327, 0.4994, 0.0542], ["Ga", 0.0006, 0.8338, 0.0539], ["Ga", 0.9998, 0.3331, 0.055], ["N", 0.0, 0.5, 0.0681], ["N", 0.1667, 0.8333, 0.0681], ["N", 0.0, 0.0, 0.0681], ["N", 0.1667, 0.3333, 0.0681], ["N", 0.3333, 0.6667, 0.0681], ["N", 0.3333, 0.1667, 0.0681], ["N", 0.5, 0.5, 0.0681], ["N", 0.6667, 0.8333, 0.0681], ["N", 0.5, 0.0, 0.0681], ["N", 0.6667, 0.3333, 0.0681], ["N", 0.8333, 0.6667, 0.0681], ["N", 0.8333, 0.1667, 0.0681], ["Ga", 0.0, 0.5, 0.1093], ["Ga", 0.1667, 0.8333, 0.1093], ["Ga", 0.0, 0.0, 0.1093], ["Ga", 0.1667, 0.3333, 0.1093], ["Ga", 0.3333, 0.6667, 0.1093], ["Ga", 0.3333, 0.1667, 0.1093], ["Ga", 0.5, 0.5, 0.1093], ["Ga", 0.6667, 0.8333, 0.1093], ["Ga", 0.5, 0.0, 0.1093], ["Ga", 0.6667, 0.3333, 0.1093], ["Ga", 0.8333, 0.6667, 0.1093], ["Ga", 0.8333, 0.1667, 0.1093], ["N", 0.1667, 0.6667, 0.1227], ["N", 0.3333, 1.0, 0.1227], ["N", 0.1667, 0.1667, 0.1227], ["N", 0.3333, 0.5, 0.1227], ["N", 0.5, 0.8333, 0.1227], ["N", 0.5, 0.3333, 0.1227], ["N", 0.6667, 0.6667, 0.1227], ["N", 0.8333, 1.0, 0.1227], ["N", 0.6667, 0.1667, 0.1227], ["N", 0.8333, 0.5, 0.1227], ["N", 0.0, 0.8333, 0.1227], ["N", 1.0, 0.3333, 0.1227], ["Ga", 0.1667, 0.6667, 0.1639], ["Ga", 0.3333, 1.0, 0.1639], ["Ga", 0.1667, 0.1667, 0.1639], ["Ga", 0.3333, 0.5, 0.1639], ["Ga", 0.5, 0.8333, 0.1639], ["Ga", 0.5, 0.3333, 0.1639], ["Ga", 0.6667, 0.6667, 0.1639], ["Ga", 0.8333, 1.0, 0.1639], ["Ga", 0.6667, 0.1667, 0.1639], ["Ga", 0.8333, 0.5, 0.1639], ["Ga", 0.0, 0.8333, 0.1639], ["Ga", 1.0, 0.3333, 0.1639], ["N", 0.0, 0.5, 0.1774], ["N", 0.1667, 0.8333, 0.1774], ["N", 0.0, 0.0, 0.1774], ["N", 0.1667, 0.3333, 0.1774], ["N", 0.3333, 0.6667, 0.1774], ["N", 0.3333, 0.1667, 0.1774], ["N", 0.5, 0.5, 0.1774], ["N", 0.6667, 0.8333, 0.1774], ["N", 0.5, 0.0, 0.1774], ["N", 0.6667, 0.3333, 0.1774], ["N", 0.8333, 0.6667, 0.1774], ["N", 0.8333, 0.1667, 0.1774], ["Ga", 0.0, 0.5, 0.2185], ["Ga", 0.1667, 0.8333, 0.2185], ["Ga", 0.0, 0.0, 0.2185], ["Ga", 0.1667, 0.3333, 0.2185], ["Ga", 0.3333, 0.6667, 0.2185], ["Ga", 0.3333, 0.1667, 0.2185], ["Ga", 0.5, 0.5, 0.2185], ["Ga", 0.6667, 0.8333, 0.2185], ["Ga", 0.5, 0.0, 0.2185], ["Ga", 0.6667, 0.3333, 0.2185], ["Ga", 0.8333, 0.6667, 0.2185], ["Ga", 0.8333, 0.1667, 0.2185], ["N", 0.1667, 0.6667, 0.232], ["N", 0.3333, 1.0, 0.232], ["N", 0.1667, 0.1667, 0.232], ["N", 0.3333, 0.5, 0.232], ["N", 0.5, 0.8333, 0.232], ["N", 0.5, 0.3333, 0.232], ["N", 0.6667, 0.6667, 0.232], ["N", 0.8333, 1.0, 0.232], ["N", 0.6667, 0.1667, 0.232], ["N", 0.8333, 0.5, 0.232], ["N", 0.0, 0.8333, 0.232], ["N", 1.0, 0.3333, 0.232], ["H", 0.3333, 1.0, 0.2534], ["H", 0.1667, 0.1667, 0.2534], ["H", 0.3333, 0.5, 0.2534], ["H", 0.5, 0.8333, 0.2534], ["H", 0.6667, 0.6667, 0.2534], ["H", 0.6667, 0.1667, 0.2534], ["H", 0.8333, 0.5, 0.2534], ["H", 0.0, 0.8333, 0.2534], ["H", 1.0, 0.3333, 0.2534], ["Zr", 0.8077, 0.3275, 0.6568], ["O", 0.5415, 0.9894, 0.6268], ["O", 0.3215, 0.985, 0.9057], ["O", 0.4146, 0.2725, 0.733], ["Zr", 0.5873, 0.4129, 0.7109], ["O", 0.3445, 0.709, 0.7297], ["O", 0.5434, 0.5494, 0.7327], ["O", 0.8246, 0.1641, 0.9633], ["O", 0.3475, 0.276, 0.9133], ["O", 0.7565, 0.9067, 0.9025], ["O", 0.9289, 0.7285, 0.9053], ["Y", 0.4402, 0.0918, 0.6488], ["O", 0.2482, 0.8287, 0.7866], ["O", 0.4802, 0.8418, 0.9081], ["Zr", 0.3157, 0.8102, 0.9348], ["O", 0.5616, 0.2722, 0.7936], ["Y", 0.4837, 0.6699, 0.7051], ["O", 0.5252, 0.5245, 0.6278], ["Zr", 0.6992, 0.6801, 0.6515], ["O", 0.5507, 0.5904, 0.895], ["O", 0.232, 0.8926, 0.6257], ["O", 0.2205, 0.2939, 0.8087], ["O", 0.1323, 0.5532, 0.8103], ["Y", 0.3498, 0.3436, 0.7706], ["O", 0.872, 0.1744, 0.7902], ["Y", 0.4695, 0.186, 0.9362], ["O", 0.8835, 0.7542, 0.6854], ["O", 0.7846, 0.4488, 0.6879], ["O", 0.6354, 0.0887, 0.8649], ["O", 0.4783, 0.9948, 0.958], ["Zr", 0.8674, 0.9083, 0.7103], ["O", 0.1255, 0.6775, 0.6798], ["Y", 0.0279, 0.3099, 0.8193], ["O", 0.3191, 0.991, 0.7327], ["Zr", 0.7656, 0.2918, 0.8792], ["Zr", 0.2932, 0.8298, 0.7072], ["O", 0.3033, 0.1648, 0.9636], ["O", 0.5439, 0.5278, 0.786], ["O", 0.8066, 0.6458, 0.8029], ["Zr", 0.3754, 0.3733, 0.6557], ["O", 0.0226, 0.0088, 0.6308], ["O", 0.19, 0.216, 0.6794], ["O", 0.5841, 0.0257, 0.7641], ["Zr", 0.9239, 0.6007, 0.7177], ["O", 0.798, 0.1713, 0.91], ["O", 0.7074, 0.4081, 0.8522], ["Zr", 0.5735, 0.7617, 0.8824], ["O", 0.0625, 0.011, 0.9049], ["O", 0.4515, 0.2585, 0.6801], ["O", 0.0057, 0.3399, 0.6788], ["Zr", 0.2729, 0.121, 0.7069], ["O", 0.0407, 0.8837, 0.8487], ["Y", 0.662, 0.9898, 0.9362], ["O", 0.9006, 0.7639, 0.7408], ["O", 0.2828, 0.1075, 0.7843], ["Zr", 0.1676, 0.1801, 0.9347], ["O", 0.6654, 0.3099, 0.629], ["Zr", 0.7523, 0.0133, 0.7682], ["Zr", 0.0228, 0.167, 0.6525], ["Y", 0.1197, 0.9015, 0.7612], ["O", 0.5179, 0.4927, 0.8371], ["O", 0.3374, 0.6847, 0.9603], ["O", 0.0106, 0.0137, 0.9606], ["O", 0.7012, 0.8293, 0.7367], ["Zr", 0.9719, 0.6162, 0.9348], ["O", 0.5588, 0.2368, 0.8931], ["Zr", 0.0225, 0.3058, 0.7224], ["O", 0.9865, 0.4771, 0.6311], ["O", 0.3963, 0.6857, 0.7925], ["O", 0.014, 0.9535, 0.7947], ["O", 0.0782, 0.0196, 0.723], ["Zr", 0.8785, 0.8343, 0.8238], ["O", 0.711, 0.8211, 0.7907], ["Zr", 0.2879, 0.75, 0.8238], ["O", 0.644, 0.3247, 0.9603], ["Zr", 0.9582, 0.3146, 0.9372], ["O", 0.4509, 0.9802, 0.8223], ["O", 0.1477, 0.7059, 0.9091], ["O", 0.2581, 0.9725, 0.6792], ["O", 0.6939, 0.8437, 0.9608], ["O", 0.9208, 0.2893, 0.8579], ["Y", 0.9229, 0.1028, 0.8811], ["O", 0.745, 0.5021, 0.7405], ["Y", 0.0623, 0.8259, 0.653], ["O", 0.6615, 0.1448, 0.6731], ["O", 0.4289, 0.7109, 0.8478], ["Y", 0.1973, 0.6072, 0.7641], ["O", 0.5637, 0.524, 0.6793], ["O", 0.1139, 0.7242, 0.7354], ["O", 0.1829, 0.3474, 0.6307], ["Zr", 0.117, 0.8646, 0.8879], ["O", 0.7039, 0.7988, 0.8457], ["Zr", 0.4396, 0.0431, 0.8663], ["O", 0.8494, 0.6653, 0.9601], ["O", 0.8936, 0.4347, 0.9116], ["Y", 0.4856, 0.3809, 0.8784], ["Zr", 0.6493, 0.447, 0.816], ["O", 0.296, 0.6481, 0.6272], ["O", 0.3479, 0.1571, 0.85], ["Zr", 0.4495, 0.0602, 0.7861], ["Zr", 0.5346, 0.6716, 0.8167], ["O", 0.3169, 0.5105, 0.6768], ["O", 0.2545, 0.8438, 0.8578], ["O", 0.8578, 0.688, 0.6285], ["O", 0.6796, 0.8298, 0.6288], ["O", 0.1925, 0.388, 0.747], ["Zr", 0.1699, 0.5395, 0.6561], ["O", 0.0007, 0.4867, 0.9626], ["O", 0.1473, 0.796, 0.9594], ["O", 0.4634, 0.8627, 0.6823], ["O", 0.1323, 0.3144, 0.961], ["O", 0.983, 0.4524, 0.7333], ["Zr", 0.6522, 0.9637, 0.6593], ["Zr", 0.18, 0.1058, 0.8232], ["O", 0.0669, 0.2606, 0.9101], ["O", 0.6725, 0.8024, 0.681], ["O", 0.3568, 0.2165, 0.6277], ["O", 0.0075, 0.1037, 0.8392], ["Zr", 0.707, 0.6689, 0.7602], ["Y", 0.8637, 0.8426, 0.9345], ["O", 0.8703, 0.0397, 0.6787], ["O", 0.851, 0.1699, 0.6314], ["O", 0.8832, 0.1069, 0.7335]]}, "structure_after_r2scan": {"lattice_angstrom": [[9.567, 5.524, 0.0], [-9.567, 5.524, 0.0], [0.0, 0.0, 47.54]], "sites_fractional": [["Ga", 0.0018, 0.5015, 0.5916], ["Ga", 0.1833, 0.8448, 0.5893], ["Ga", 0.0058, 0.0015, 0.5913], ["Ga", 0.173, 0.3391, 0.5906], ["Ga", 0.3339, 0.668, 0.5903], ["Ga", 0.3384, 0.1758, 0.5896], ["Ga", 0.5069, 0.5058, 0.5889], ["Ga", 0.6706, 0.835, 0.5898], ["Ga", 0.51, 0.9996, 0.589], ["Ga", 0.6685, 0.3332, 0.5905], ["Ga", 0.841, 0.6705, 0.5894], ["Ga", 0.8379, 0.1693, 0.5914], ["N", 0.1669, 0.6689, 0.5768], ["N", 0.3483, 0.0128, 0.576], ["N", 0.169, 0.1702, 0.577], ["N", 0.3379, 0.5028, 0.5767], ["N", 0.5023, 0.8303, 0.5762], ["N", 0.5068, 0.3395, 0.5762], ["N", 0.6746, 0.6713, 0.5763], ["N", 0.8387, 0.0029, 0.5776], ["N", 0.6744, 0.1696, 0.5765], ["N", 0.8361, 0.501, 0.5774], ["N", 0.009, 0.8382, 0.5771], ["N", 0.0047, 0.3365, 0.5776], ["Ga", 0.166, 0.6665, 0.5358], ["Ga", 0.3357, 0.0022, 0.5353], ["Ga", 0.1667, 0.1671, 0.5358], ["Ga", 0.3336, 0.5002, 0.5356], ["Ga", 0.5, 0.8325, 0.5354], ["Ga", 0.5011, 0.334, 0.5355], ["Ga", 0.6677, 0.6674, 0.5354], ["Ga", 0.8343, 0.0008, 0.5361], ["Ga", 0.668, 0.1673, 0.5357], ["Ga", 0.8338, 0.4999, 0.536], ["Ga", 0.0013, 0.8344, 0.5358], ["Ga", 0.0005, 0.3337, 0.5362], ["N", 0.0, 0.5, 0.5221], ["N", 0.1667, 0.8333, 0.5221], ["N", 0.0, 0.0, 0.5221], ["N", 0.1667, 0.3333, 0.5221], ["N", 0.3333, 0.6667, 0.5221], ["N", 0.3333, 0.1667, 0.5221], ["N", 0.5, 0.5, 0.5221], ["N", 0.6667, 0.8333, 0.5221], ["N", 0.5, 0.0, 0.5221], ["N", 0.6667, 0.3333, 0.5221], ["N", 0.8333, 0.6667, 0.5221], ["N", 0.8333, 0.1667, 0.5221], ["Ga", 0.0, 0.5, 0.4809], ["Ga", 0.1667, 0.8333, 0.4809], ["Ga", 0.0, 0.0, 0.4809], ["Ga", 0.1667, 0.3333, 0.4809], ["Ga", 0.3333, 0.6667, 0.4809], ["Ga", 0.3333, 0.1667, 0.4809], ["Ga", 0.5, 0.5, 0.4809], ["Ga", 0.6667, 0.8333, 0.4809], ["Ga", 0.5, 0.0, 0.4809], ["Ga", 0.6667, 0.3333, 0.4809], ["Ga", 0.8333, 0.6667, 0.4809], ["Ga", 0.8333, 0.1667, 0.4809], ["N", 0.1667, 0.6667, 0.4675], ["N", 0.3333, 1.0, 0.4675], ["N", 0.1667, 0.1667, 0.4675], ["N", 0.3333, 0.5, 0.4675], ["N", 0.5, 0.8333, 0.4675], ["N", 0.5, 0.3333, 0.4675], ["N", 0.6667, 0.6667, 0.4675], ["N", 0.8333, 1.0, 0.4675], ["N", 0.6667, 0.1667, 0.4675], ["N", 0.8333, 0.5, 0.4675], ["N", 0.0, 0.8333, 0.4675], ["N", 1.0, 0.3333, 0.4675], ["Ga", 0.1667, 0.6667, 0.4263], ["Ga", 0.3333, 1.0, 0.4263], ["Ga", 0.1667, 0.1667, 0.4263], ["Ga", 0.3333, 0.5, 0.4263], ["Ga", 0.5, 0.8333, 0.4263], ["Ga", 0.5, 0.3333, 0.4263], ["Ga", 0.6667, 0.6667, 0.4263], ["Ga", 0.8333, 1.0, 0.4263], ["Ga", 0.6667, 0.1667, 0.4263], ["Ga", 0.8333, 0.5, 0.4263], ["Ga", 0.0, 0.8333, 0.4263], ["Ga", 1.0, 0.3333, 0.4263], ["N", 0.0, 0.5, 0.4128], ["N", 0.1667, 0.8333, 0.4128], ["N", 0.0, 0.0, 0.4128], ["N", 0.1667, 0.3333, 0.4128], ["N", 0.3333, 0.6667, 0.4128], ["N", 0.3333, 0.1667, 0.4128], ["N", 0.5, 0.5, 0.4128], ["N", 0.6667, 0.8333, 0.4128], ["N", 0.5, 0.0, 0.4128], ["N", 0.6667, 0.3333, 0.4128], ["N", 0.8333, 0.6667, 0.4128], ["N", 0.8333, 0.1667, 0.4128], ["Ga", 0.0, 0.5, 0.3717], ["Ga", 0.1667, 0.8333, 0.3717], ["Ga", 0.0, 0.0, 0.3717], ["Ga", 0.1667, 0.3333, 0.3717], ["Ga", 0.3333, 0.6667, 0.3717], ["Ga", 0.3333, 0.1667, 0.3717], ["Ga", 0.5, 0.5, 0.3717], ["Ga", 0.6667, 0.8333, 0.3717], ["Ga", 0.5, 0.0, 0.3717], ["Ga", 0.6667, 0.3333, 0.3717], ["Ga", 0.8333, 0.6667, 0.3717], ["Ga", 0.8333, 0.1667, 0.3717], ["N", 0.1667, 0.6667, 0.3582], ["N", 0.3333, 1.0, 0.3582], ["N", 0.1667, 0.1667, 0.3582], ["N", 0.3333, 0.5, 0.3582], ["N", 0.5, 0.8333, 0.3582], ["N", 0.5, 0.3333, 0.3582], ["N", 0.6667, 0.6667, 0.3582], ["N", 0.8333, 1.0, 0.3582], ["N", 0.6667, 0.1667, 0.3582], ["N", 0.8333, 0.5, 0.3582], ["N", 0.0, 0.8333, 0.3582], ["N", 1.0, 0.3333, 0.3582], ["H", 0.3333, 1.0, 0.3367], ["H", 0.1667, 0.1667, 0.3367], ["H", 0.3333, 0.5, 0.3367], ["H", 0.5, 0.8333, 0.3367], ["H", 0.6667, 0.6667, 0.3367], ["H", 0.6667, 0.1667, 0.3367], ["H", 0.8333, 0.5, 0.3367], ["H", 0.0, 0.8333, 0.3367], ["H", 1.0, 0.3333, 0.3367], ["Ga", 0.9966, 0.496, 0.0012], ["Ga", 0.1568, 0.826, 0.9983], ["Ga", 0.9959, 0.9993, 0.9994], ["Ga", 0.1557, 0.3267, 0.999], ["Ga", 0.329, 0.6667, 0.9983], ["Ga", 0.3217, 0.1616, 0.0012], ["Ga", 0.495, 0.4957, 0.0063], ["Ga", 0.6649, 0.8323, 0.9992], ["Ga", 0.4916, 0.9976, 0.9986], ["Ga", 0.6619, 0.3298, 0.9977], ["Ga", 0.8308, 0.6618, 0.9992], ["Ga", 0.8271, 0.1624, 0.0018], ["N", 0.163, 0.6638, 0.0136], ["N", 0.3249, 0.9942, 0.0127], ["N", 0.1589, 0.1653, 0.0145], ["N", 0.3267, 0.497, 0.012], ["N", 0.4974, 0.8327, 0.0125], ["N", 0.4937, 0.3284, 0.0138], ["N", 0.6637, 0.6637, 0.013], ["N", 0.8297, 0.9966, 0.0141], ["N", 0.6581, 0.1624, 0.0132], ["N", 0.8279, 0.4954, 0.0132], ["N", 0.9947, 0.8309, 0.013], ["N", 0.9944, 0.3298, 0.0145], ["Ga", 0.1663, 0.6669, 0.0543], ["Ga", 0.3322, 0.9983, 0.054], ["Ga", 0.165, 0.1664, 0.0548], ["Ga", 0.3303, 0.4997, 0.0545], ["Ga", 0.5, 0.834, 0.0537], ["Ga", 0.4998, 0.3312, 0.055], ["Ga", 0.6684, 0.6683, 0.0548], ["Ga", 0.8336, 0.9998, 0.0546], ["Ga", 0.665, 0.166, 0.0541], ["Ga", 0.8324, 0.4992, 0.0541], ["Ga", 0.0001, 0.8336, 0.054], ["Ga", 0.9994, 0.3329, 0.0549], ["N", 0.0, 0.5, 0.0681], ["N", 0.1667, 0.8333, 0.0681], ["N", 0.0, 0.0, 0.0681], ["N", 0.1667, 0.3333, 0.0681], ["N", 0.3333, 0.6667, 0.0681], ["N", 0.3333, 0.1667, 0.0681], ["N", 0.5, 0.5, 0.0681], ["N", 0.6667, 0.8333, 0.0681], ["N", 0.5, 0.0, 0.0681], ["N", 0.6667, 0.3333, 0.0681], ["N", 0.8333, 0.6667, 0.0681], ["N", 0.8333, 0.1667, 0.0681], ["Ga", 0.0, 0.5, 0.1093], ["Ga", 0.1667, 0.8333, 0.1093], ["Ga", 0.0, 0.0, 0.1093], ["Ga", 0.1667, 0.3333, 0.1093], ["Ga", 0.3333, 0.6667, 0.1093], ["Ga", 0.3333, 0.1667, 0.1093], ["Ga", 0.5, 0.5, 0.1093], ["Ga", 0.6667, 0.8333, 0.1093], ["Ga", 0.5, 0.0, 0.1093], ["Ga", 0.6667, 0.3333, 0.1093], ["Ga", 0.8333, 0.6667, 0.1093], ["Ga", 0.8333, 0.1667, 0.1093], ["N", 0.1667, 0.6667, 0.1227], ["N", 0.3333, 1.0, 0.1227], ["N", 0.1667, 0.1667, 0.1227], ["N", 0.3333, 0.5, 0.1227], ["N", 0.5, 0.8333, 0.1227], ["N", 0.5, 0.3333, 0.1227], ["N", 0.6667, 0.6667, 0.1227], ["N", 0.8333, 1.0, 0.1227], ["N", 0.6667, 0.1667, 0.1227], ["N", 0.8333, 0.5, 0.1227], ["N", 0.0, 0.8333, 0.1227], ["N", 1.0, 0.3333, 0.1227], ["Ga", 0.1667, 0.6667, 0.1639], ["Ga", 0.3333, 1.0, 0.1639], ["Ga", 0.1667, 0.1667, 0.1639], ["Ga", 0.3333, 0.5, 0.1639], ["Ga", 0.5, 0.8333, 0.1639], ["Ga", 0.5, 0.3333, 0.1639], ["Ga", 0.6667, 0.6667, 0.1639], ["Ga", 0.8333, 1.0, 0.1639], ["Ga", 0.6667, 0.1667, 0.1639], ["Ga", 0.8333, 0.5, 0.1639], ["Ga", 0.0, 0.8333, 0.1639], ["Ga", 1.0, 0.3333, 0.1639], ["N", 0.0, 0.5, 0.1774], ["N", 0.1667, 0.8333, 0.1774], ["N", 0.0, 0.0, 0.1774], ["N", 0.1667, 0.3333, 0.1774], ["N", 0.3333, 0.6667, 0.1774], ["N", 0.3333, 0.1667, 0.1774], ["N", 0.5, 0.5, 0.1774], ["N", 0.6667, 0.8333, 0.1774], ["N", 0.5, 0.0, 0.1774], ["N", 0.6667, 0.3333, 0.1774], ["N", 0.8333, 0.6667, 0.1774], ["N", 0.8333, 0.1667, 0.1774], ["Ga", 0.0, 0.5, 0.2185], ["Ga", 0.1667, 0.8333, 0.2185], ["Ga", 0.0, 0.0, 0.2185], ["Ga", 0.1667, 0.3333, 0.2185], ["Ga", 0.3333, 0.6667, 0.2185], ["Ga", 0.3333, 0.1667, 0.2185], ["Ga", 0.5, 0.5, 0.2185], ["Ga", 0.6667, 0.8333, 0.2185], ["Ga", 0.5, 0.0, 0.2185], ["Ga", 0.6667, 0.3333, 0.2185], ["Ga", 0.8333, 0.6667, 0.2185], ["Ga", 0.8333, 0.1667, 0.2185], ["N", 0.1667, 0.6667, 0.232], ["N", 0.3333, 1.0, 0.232], ["N", 0.1667, 0.1667, 0.232], ["N", 0.3333, 0.5, 0.232], ["N", 0.5, 0.8333, 0.232], ["N", 0.5, 0.3333, 0.232], ["N", 0.6667, 0.6667, 0.232], ["N", 0.8333, 1.0, 0.232], ["N", 0.6667, 0.1667, 0.232], ["N", 0.8333, 0.5, 0.232], ["N", 0.0, 0.8333, 0.232], ["N", 1.0, 0.3333, 0.232], ["H", 0.3333, 1.0, 0.2534], ["H", 0.1667, 0.1667, 0.2534], ["H", 0.3333, 0.5, 0.2534], ["H", 0.5, 0.8333, 0.2534], ["H", 0.6667, 0.6667, 0.2534], ["H", 0.6667, 0.1667, 0.2534], ["H", 0.8333, 0.5, 0.2534], ["H", 0.0, 0.8333, 0.2534], ["H", 1.0, 0.3333, 0.2534], ["Zr", 0.8036, 0.3274, 0.6571], ["O", 0.536, 0.9892, 0.6272], ["O", 0.3079, 0.9796, 0.9058], ["O", 0.4012, 0.2716, 0.7337], ["Zr", 0.5758, 0.4096, 0.7117], ["O", 0.3311, 0.7035, 0.7296], ["O", 0.5331, 0.5487, 0.7325], ["O", 0.8149, 0.1571, 0.9633], ["O", 0.334, 0.2695, 0.9135], ["O", 0.7396, 0.8977, 0.9027], ["O", 0.9147, 0.7193, 0.9054], ["Y", 0.4308, 0.0857, 0.6495], ["O", 0.2274, 0.8211, 0.7862], ["O", 0.4666, 0.8373, 0.9082], ["Zr", 0.3039, 0.8069, 0.9349], ["O", 0.5388, 0.2667, 0.7934], ["Y", 0.4738, 0.6685, 0.7051], ["O", 0.5194, 0.5227, 0.6279], ["Zr", 0.6917, 0.6769, 0.6517], ["O", 0.5284, 0.5816, 0.8954], ["O", 0.227, 0.8921, 0.6261], ["O", 0.2011, 0.2863, 0.8101], ["O", 0.1129, 0.546, 0.81], ["Y", 0.3307, 0.3376, 0.7715], ["O", 0.856, 0.1686, 0.79], ["Y", 0.4597, 0.1821, 0.9357], ["O", 0.8776, 0.7519, 0.6858], ["O", 0.7759, 0.446, 0.6881], ["O", 0.6181, 0.0816, 0.8648], ["O", 0.4692, 0.9916, 0.9583], ["Zr", 0.8573, 0.9061, 0.7107], ["O", 0.123, 0.6765, 0.6791], ["Y", 0.0102, 0.3058, 0.8188], ["O", 0.3113, 0.9896, 0.7336], ["Zr", 0.7503, 0.2851, 0.8787], ["Zr", 0.2846, 0.8282, 0.7073], ["O", 0.2942, 0.1588, 0.9635], ["O", 0.5248, 0.5244, 0.7859], ["O", 0.786, 0.6438, 0.8027], ["Zr", 0.3698, 0.3701, 0.6559], ["O", 0.0185, 0.0075, 0.6308], ["O", 0.1845, 0.2134, 0.679], ["O", 0.5694, 0.025, 0.7639], ["Zr", 0.9101, 0.5991, 0.7176], ["O", 0.7821, 0.1644, 0.9099], ["O", 0.6956, 0.4003, 0.8507], ["Zr", 0.5546, 0.7539, 0.8823], ["O", 0.0469, 0.0009, 0.9048], ["O", 0.4443, 0.2539, 0.6808], ["O", 0.9994, 0.3381, 0.6788], ["Zr", 0.2641, 0.1191, 0.7073], ["O", 0.0201, 0.8695, 0.8489], ["Y", 0.6495, 0.9826, 0.9362], ["O", 0.8865, 0.7627, 0.7411], ["O", 0.2634, 0.103, 0.7842], ["Zr", 0.1539, 0.1703, 0.9347], ["O", 0.6633, 0.3097, 0.6291], ["Zr", 0.735, 0.0087, 0.7677], ["Zr", 0.0172, 0.1649, 0.6524], ["Y", 0.1047, 0.8976, 0.7608], ["O", 0.503, 0.4881, 0.8372], ["O", 0.3296, 0.6839, 0.9604], ["O", 0.0003, 0.0048, 0.9608], ["O", 0.6894, 0.8289, 0.7369], ["Zr", 0.9595, 0.6086, 0.9348], ["O", 0.5453, 0.2341, 0.8924], ["Zr", 0.0079, 0.3035, 0.7227], ["O", 0.9835, 0.4774, 0.6311], ["O", 0.3783, 0.6829, 0.7928], ["O", 0.9989, 0.9457, 0.7944], ["O", 0.0689, 0.0184, 0.7231], ["Zr", 0.8623, 0.8363, 0.8242], ["O", 0.6931, 0.8198, 0.7909], ["Zr", 0.2697, 0.7436, 0.8234], ["O", 0.6331, 0.3183, 0.9606], ["Zr", 0.9452, 0.3069, 0.9368], ["O", 0.4298, 0.9766, 0.8217], ["O", 0.1351, 0.7, 0.9095], ["O", 0.2476, 0.9687, 0.6798], ["O", 0.6847, 0.8391, 0.9611], ["O", 0.9072, 0.2796, 0.858], ["Y", 0.9047, 0.0928, 0.8808], ["O", 0.7333, 0.5007, 0.7412], ["Y", 0.0552, 0.821, 0.6532], ["O", 0.6608, 0.144, 0.6734], ["O", 0.41, 0.7038, 0.8479], ["Y", 0.1801, 0.6042, 0.7637], ["O", 0.5558, 0.5206, 0.6795], ["O", 0.1018, 0.7244, 0.7343], ["O", 0.1791, 0.3458, 0.6307], ["Zr", 0.1019, 0.8561, 0.8877], ["O", 0.6838, 0.7915, 0.846], ["Zr", 0.4223, 0.0371, 0.8658], ["O", 0.8398, 0.6603, 0.9605], ["O", 0.8806, 0.4273, 0.9115], ["Y", 0.4667, 0.3745, 0.8783], ["Zr", 0.6337, 0.4437, 0.8155], ["O", 0.2963, 0.6494, 0.6277], ["O", 0.3235, 0.147, 0.8506], ["Zr", 0.4309, 0.0564, 0.785], ["Zr", 0.5176, 0.6671, 0.8166], ["O", 0.3097, 0.5068, 0.677], ["O", 0.2396, 0.8356, 0.8581], ["O", 0.8511, 0.6858, 0.6288], ["O", 0.6756, 0.8284, 0.6289], ["O", 0.174, 0.3821, 0.7481], ["Zr", 0.1659, 0.5382, 0.656], ["O", 0.9899, 0.4796, 0.9624], ["O", 0.1373, 0.7915, 0.9598], ["O", 0.4583, 0.8656, 0.6828], ["O", 0.1209, 0.3063, 0.961], ["O", 0.9697, 0.4516, 0.7338], ["Zr", 0.6467, 0.9621, 0.6594], ["Zr", 0.1604, 0.0966, 0.8228], ["O", 0.0504, 0.2479, 0.9101], ["O", 0.665, 0.7995, 0.6813], ["O", 0.3543, 0.2139, 0.628], ["O", 0.978, 0.08, 0.8382], ["Zr", 0.693, 0.6673, 0.7607], ["Y", 0.8506, 0.835, 0.9343], ["O", 0.8655, 0.0372, 0.6786], ["O", 0.8479, 0.1691, 0.6312], ["O", 0.8702, 0.1036, 0.7334]]}, "definitions": "The barrier for holes is the channel's valence edge less the insulator's, and that for electrons is the insulator's conduction edge less the channel's. By our own rule, the glass's valence edge passes over one filled level for every 20 anions, which in oxides usually puts it 0.2 to 0.7 eV under the highest, and with nitrogen can put it further. Its conduction edge passes over up to as many empty levels that are spread over fewer than ten atoms.", "run_times": ["r²SCAN and HSE06 on the channel's crystal (4 atoms): 11 s on 16 vCPUs (Intel Xeon).", "melt, quench and vibrations of the glass with PET-MAD, 6 runs (97 atoms): 1,928 to 1,986 s each on 4 vCPUs (AMD EPYC).", "r²SCAN relaxation of the glass in the DFT code, 6 runs (97 atoms): 87 to 364 s each on 16 vCPUs (AMD EPYC, Intel Xeon).", "levels of the glass in the DFT code, once with HSE06 and twice with dielectric-dependent PBE0, 6 runs (97 atoms): 186 to 723 s each on 16 vCPUs (AMD EPYC, Intel Xeon).", "melt and quench of the insulator on the channel with PET-MAD, 10 runs (291 atoms): 1,089 to 2,167 s each on 16 vCPUs (AMD EPYC).", "r²SCAN relaxation of the stack in the DFT code, 10 runs (381 atoms): 472 to 1,121 s each on 16 vCPUs (Intel Xeon)."]}